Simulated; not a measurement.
{"formula": "SrAmVO4", "space_group": "I4mm", "property": "magnetic ground state among collinear orders", "method": {"name": "r²SCAN+U (U = 1 eV on V)", "program": "dft", "known_error": "On oxides and halides with a U in our tests, it told rightly whether a magnet has a net moment or is an antiferromagnet in 158 of 184, missed measured ordered moments by 0.3 μB on average, and gave an order to 10 of 11 that really have none."}, "notes": ["The moments are spins alone, and a site's is that within a sphere whose radius is about 0.4 of its atom's shortest bond.", "A label such as O2 counts that element's sites, in the structure's order.", "The values with spin–orbit coupling rest on a further run, with no atom moved and the spins started along c. All the others leave it out.", "The polarisation is averaged over about 0.1 eV.", "Nearly all the compounds of Am from which the hull is built are copies of like elements' compounds, so a missing competing phase is likelier than usual.", "A partly filled 5f shell has several states in r²SCAN, and a calculation can end in one that is up to 0.1 eV per atom above the lowest, with another gap and another ranking of the magnetic orders. In our tests against measurement, r²SCAN bound trivalent americium too weakly, by about 0.8 eV for each Am atom, and tetravalent by 0.4. So it can make americium divalent where it really isn't.", "The moments on americium are the spins alone, without the orbital moment. In trivalent americium, the usual kind, the orbital moment cancels the spin, so americium may really have no moment."], "caution": "Some of these results are doubtful; see the notes after them.", "structure": {"cell": {"a": 3.818, "c": 12.549}, "sites": [["Sr", "2a", 0, 0, 0], ["Am", "2a", 0, 0, 0.2901], ["V", "2a", 0, 0, 0.6433], ["O", "2a", 0, 0, 0.477], ["O", "2a", 0, 0, 0.8076], ["O", "4b", 0, 0.5, 0.1494]], "relaxed_in": "r²SCAN+U (U = 1 eV on V)", "starting_structure": "a calculated one, made by putting other elements into a structure from the Materials Project or the Crystallography Open Database, with its cell estimated from like compounds, by learned potentials and a fit to DFT's volumes"}, "values": {"magnetic_order": "ferromagnetic", "kind_of_order_is_decided_in_this_method": true, "net_moment_μB_per_formula_unit": 8.0, "magnetisation_T": 1.02, "site_moments_μB": {"Am": 5.69, "V": 1.27, "O2": -0.04, "O3": -0.06}, "spin_polarisation_at_fermi_level_percent": 100, "whole_band_gap_of_the_insulating_spin_eV": 3.55, "with_spin_orbit": {"sizes_of_spin_moments_μB": {"Am": 5.47, "V": 1.29}, "net_spin_moment_μB_per_formula_unit": 7.84}, "without_it_on_the_same_k_points": {"sizes_of_spin_moments_μB": {"Am": 5.69, "V": 1.27}, "net_spin_moment_μB_per_formula_unit": 8.0}, "list_of_orders": [{"order": "parallel spins", "energy_meV_per_magnetic_atom": 0}, {"order": "spins opposed in none of the Am–V pairs at 3.27 Å, none of the V–V pairs at 3.82 Å, all of the Am–V pairs at 4.43 Å and none of the Am–Am pairs at 5.40 Å", "energy_meV_per_magnetic_atom": 9.1}, {"order": "spins opposed in half of the Am–V pairs at 3.27 Å, half of the V–V pairs at 3.82 Å, none of the Am–V pairs at 4.43 Å and all of the Am–Am pairs at 5.40 Å", "energy_meV_per_magnetic_atom": 17.6}, {"order": "Am opposed to V (spins opposed in all of the Am–V pairs at 3.27 Å, none of the V–V pairs at 3.82 Å, all of the Am–V pairs at 4.43 Å and none of the Am–Am pairs at 5.40 Å)", "energy_meV_per_magnetic_atom": 45}]}, "ground_state": {"method": "r²SCAN+U", "program": "dft", "energy_above_hull_meV_per_atom": 6}, "notes_on_the_results": {"notes": ["By their coarse meshes of k-points, the list's energies can be several meV off.", "The pairs that O bridges at over 140° are V–O–V at 3.82 Å (175°); Am–O–V at 4.43 Å (180°); and Am–O–Am at 5.40 Å (171°).", "This is the lowest state found from 16 collinear starts. The list's distances and energies, per Am or V atom, are from rougher runs with fewer k-points, on the structure relaxed from parallel spins. With the two compared states relaxed and with the full k-points, the best other state (spins opposed in half of the Am–V pairs at 3.27 Å, half of V–V at 3.82 Å, none of Am–V at 4.43 Å and all of Am–Am at 5.40 Å) lies 5.3 meV per Am or V atom higher. The list leaves out further states, from +22 up.", "The best other state, which lay at +17.6 meV per Am or V atom in the rougher runs, has relaxed into a structure that differs from the ground state's by a strain of up to 1.6% and shifts of up to 0.03 Å. A start with parallel spins that is relaxed from there reaches no clearly lower form.", "The V ions lie on a symmetry axis and, by a rough count from the net moment, may have their d level partly filled. Uniform strains that split it led to no clearly lower state, but no run started from a Jahn–Teller distortion that alternates from ion to ion. So r²SCAN+U could have missed a gap that needs such a distortion, or an order of the orbitals or charges.", "The electrons with a U may settle in several states, and this is the lowest that a search found in this cell.", "It is a half-metal, with its gap in the minority spin. r²SCAN puts the filled 5f levels of americium too high and the empty ones too low, which can close a gap, and then makes its magnetic order and spin polarisation unreliable.", "The crystal comes out as a metal with its U, which suits insulators: a U favours moments, and an order of charges or orbitals that would open a gap can be missed."]}}